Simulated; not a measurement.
{"material": "amorphous Ta₈₀Si₂₀", "nominal_atomic_percent": {"Si": 20.0, "Ta": 80.0}, "how_its_cells_were_made": "The learned potential PET-MAD-S 1.6 cooled 6 melts of about 100 atoms (starting temperature 3300 to 3500 K) at 36 to 39 K/ps, with its pressure corrected to DFT's, to 45% of their starting temperature, and then to 300 K in a few ps. VASP, in r²SCAN at one k-point, without spin, then relaxed each glass's atoms and volume at 0 K. So fast a quench leaves more disorder than a real glass has, and the composition may really crystallise or unmix.", "cell": "Number 1 of 6. One cell's values scatter about the glass's.", "atoms_in_the_cell": {"Si": 20, "Ta": 80}, "structure": {"method": "A learned potential's quench, relaxed in r²SCAN by VASP.", "cubic_cell_side_angstrom": 12.039, "positions_angstrom": {"Si": [[1.29, 1.08, 0.31], [4.59, 4.56, 11.2], [7.21, 6.64, 9.72], [11.53, 3.52, 8.98], [4.18, 2.86, 8.49], [3.44, 4.9, 4.43], [1.55, 8.6, 3.22], [9.6, 5.36, 6.25], [8.91, 0.13, 8.21], [2.66, 11.0, 10.62], [5.23, 7.01, 0.09], [10.08, 6.29, 2.18], [3.68, 0.81, 7.53], [9.68, 4.13, 11.17], [8.7, 8.86, 4.8], [9.9, 0.23, 10.78], [6.6, 1.2, 5.24], [11.21, 9.93, 2.03], [9.07, 3.46, 4.41], [0.18, 0.89, 6.04]], "Ta": [[3.79, 0.55, 0.49], [4.82, 11.77, 9.61], [8.33, 1.84, 12.01], [1.93, 0.67, 2.69], [3.83, 10.34, 2.94], [0.03, 7.69, 0.93], [5.99, 8.5, 2.14], [3.21, 4.99, 7.0], [8.75, 2.54, 9.19], [3.84, 7.43, 3.93], [1.76, 5.77, 2.59], [9.78, 11.12, 3.76], [5.75, 5.57, 5.34], [3.42, 2.92, 2.86], [11.24, 4.99, 4.15], [9.42, 6.71, 11.61], [6.49, 1.23, 7.87], [2.77, 9.44, 5.6], [7.62, 3.59, 6.55], [11.33, 1.04, 8.51], [4.52, 2.71, 5.81], [8.94, 8.55, 2.11], [2.34, 1.46, 9.93], [2.01, 6.98, 8.53], [4.61, 6.89, 9.61], [10.76, 3.12, 6.56], [6.98, 10.9, 3.79], [0.55, 8.84, 7.08], [6.03, 8.69, 5.03], [0.42, 2.95, 2.14], [11.23, 7.84, 9.49], [11.18, 8.04, 4.06], [9.31, 3.77, 1.84], [3.1, 8.05, 1.28], [7.8, 10.35, 6.79], [1.56, 8.68, 10.72], [11.97, 5.61, 10.38], [6.0, 4.66, 8.45], [0.1, 5.38, 7.31], [7.31, 8.62, 11.66], [7.53, 11.35, 10.23], [0.59, 10.86, 4.28], [6.5, 3.6, 3.68], [10.66, 10.35, 8.82], [5.75, 2.09, 10.57], [7.17, 4.57, 11.31], [9.32, 5.37, 8.8], [2.48, 6.12, 11.69], [1.45, 6.71, 5.35], [9.06, 1.12, 5.88], [7.34, 6.05, 1.62], [10.6, 10.73, 6.26], [10.98, 0.48, 1.34], [6.1, 9.21, 8.69], [6.17, 11.77, 0.81], [2.3, 4.36, 9.6], [1.52, 10.44, 0.97], [4.98, 11.15, 6.19], [5.8, 2.8, 1.18], [11.77, 4.9, 0.77], [4.6, 5.35, 1.97], [5.04, 0.86, 3.29], [7.48, 6.93, 7.03], [8.61, 11.11, 1.07], [4.56, 9.63, 11.54], [0.25, 11.52, 10.68], [10.14, 7.83, 6.76], [8.08, 1.32, 2.82], [10.96, 1.79, 3.91], [8.66, 8.53, 9.14], [8.37, 6.2, 4.2], [11.49, 2.35, 11.24], [1.49, 11.41, 7.91], [4.43, 7.52, 6.87], [2.68, 0.58, 5.2], [10.24, 9.58, 11.55], [3.46, 9.51, 8.59], [2.62, 3.34, 0.3], [1.37, 3.39, 4.9], [1.7, 2.55, 7.45]]}}, "density": {"method": "The volume that VASP's r²SCAN gave after the learned potential's quench.", "known_error": "Against 31 measured amorphous metals it was 3% high on average, and its root-mean-square error in a change was 9%.", "g_per_cm3": 14.3}, "resistivity": {"method": "Calculated by the Kubo–Greenwood formula, in r²SCAN without spin, by our plane-wave PAW DFT code, at 500 eV on a shifted 3×3×3 mesh. The formula's delta function is broadened to a half-width of 0.1 eV at 1/e of its height. The conductivity is averaged over the axes. The structure is VASP's relaxed one, with no thermal motion, so the temperature enters only by the Fermi function. Spin–orbit coupling, localisation beyond the cell, and a real sample's impurities, voids and surfaces are left out.", "known_error": "It narrowly missed our bar on 93 measured amorphous metals with under 40% of Mn, Fe and Co. It was about 10% low on average, and the root-mean-square error of the logarithm was 26% (32% among films), against 53% for one constant. By a split made afterwards, the 71 that are based on transition metals give 21% against 28%, with 83% of clearly different pairs in the right order, where our bar is 85%. All ten that measure over 300 µΩ cm came out at 0.4 to 0.7 of that. Only one of the 93 held nitrogen, and none was a boride or phosphide of an early transition metal.", "at_300_k_microohm_cm": 166.0, "at_other_broadenings_microohm_cm": {"0.05 eV": 168.0, "0.2 eV": 163.0, "0.4 eV": 162.0}, "notes_on_the_results": {"cautions": ["Among the checked alloys that were calculated at 100 to 200 µΩ cm, one constant did as well as this method (22%), so a small difference from another such alloy may not be real."]}}, "density_of_states": {"method": "Our sums over the same levels, in r²SCAN without spin, by our plane-wave PAW DFT code, each broadened by exp(−x²/s²) with s = 0.15 eV, and counting both spins.", "known_error": "It wasn't checked against measurements. A measured Sommerfeld coefficient is larger than the bare one, by the electrons' coupling to vibrations and spins.", "at_the_fermi_level_per_ev_and_atom": 0.67}, "run_times": ["r²SCAN ground state and Kubo–Greenwood sums in our DFT code (100 atoms): 271 s on 16 vCPUs (AMD EPYC)."]}